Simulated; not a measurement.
{"fragment": "Al(CH3CH(CH2)CH3)F2", "formula": "AlC4H9F2", "abbreviations": {"CH3CH(CH2)CH3": "isobutyl, C4H9"}, "face": "NiAl(100)", "about": "Part of a network of reactions for the thermal atomic layer deposition of NiAl on itself. The slab was cut from the crystal at rev-vdW-DF2's lattice (a = 2.881 Å), and is 8.6 Å thick, with its lowest 57% of atoms held and Al outermost. In rev-vdW-DF2 its surface energy is 26% above that of the lowest face that was tried, (110), at chemical potentials midway between those of the film's equilibria with its two neighbouring solids. In rev-vdW-DF2's tests of this slab with Cl, CO and an adatom, a finer k-mesh than the energies' moved an energy of adsorption by up to 0.02 eV (1.4%), a wider cell (where the site was the same) by 0.007 eV (0.4%), and more held layers by 0.03 eV (1.9%), where the percentages are of those energies' mean size.", "method": "Plane-wave PAW DFT. rev-vdW-DF2 made the structures and vibrations, from starts that learned potentials proposed, and r²SCAN+rVV10, optB88-vdW and RPBE are single points on those structures. optB88-vdW is close kin to rev-vdW-DF2, so their agreement shows little, and RPBE has no dispersion, so it binds large fragments too weakly. A star marks what is adsorbed. Each fragment is alone in its cell on a clean face, where a film that grows is crowded and rough. Energies are electronic, with no zero-point energy unless they say so. The slab is Al48Ni36, with its lowest 48 atoms held, in a cell of 1.00 nm² by 27.5 Å, with a dipole correction. Its k-mesh is 2×2 shifted for structures and 3×3 shifted for energies, which are extrapolated from a Gaussian smearing of 0.2 eV. Each energy had a search for lower electronic states. rev-vdW-DF2's also tested for a magnet, and the other methods have spin only where it found one. Free molecules and solids were relaxed in rev-vdW-DF2 too, in cells and meshes of their own, and each method has one cutoff for them and the slab. Atoms count as bonded within 1.22 times the sum of their covalent radii plus 0.1 Å, and hollows of different stacking aren't told apart. Wavenumbers are with the slab held still, so by the reduced mass the stretch of a bond to one of its atoms is too low, by up to about half where that atom is much the lighter.", "search": "The learned potential PET-MAD relaxed 112 starts, which were made by docking it at random sites. It then tried 96 changes to the lowest. Another learned potential relaxed 144 more starts. DFT relaxed 5 of the proposed structures.", "known_errors": ["Against 9 binding energies of H, O and small molecules on Ru, Rh and Ir, derived from measurements, the mean absolute error was 0.33 eV (29% of the mean size) in rev-vdW-DF2, 0.49 (43%) in r²SCAN+rVV10, 0.33 (29%) in optB88-vdW and 0.29 (25%) in RPBE. In rev-vdW-DF2, all of them were too strong. RPBE's error is mostly that of NH₃ and two alkanes, which it binds too weakly or not at all. In rev-vdW-DF2, 7 differences between them of over 0.2 eV (0.61 on average) were 25% off, and 100% had the right sign. So rev-vdW-DF2 missed our pass mark (0.2 eV and 25%, with differences under 50% off and 85% right in sign). Trends between faces are barely tested. No measured case had a halogen, a precursor or a large ligand, or was on Mo or a compound.", "In all 26 whole reactions that were checked against tabulated enthalpies (of metal halides, carbonyls and RuO₄), all four methods put the way from the gaseous precursor to the film too far uphill, by a mean 1.6 to 1.9 eV a molecule (47% to 57% of the mean size). Their spread doesn't show this error, and how it's shared among the steps is unknown.", "A random 75 early fragments were searched again, about three times as hard and from another seed. In rev-vdW-DF2 that found a state over 0.1 eV lower (3% of a mean formation energy) in 6 of them, by at most 0.8 eV. The larger ones among them had had about 50 to 65 starts on PET-MAD, where later ones have 112."], "first_starts_that_became_something_else_on_PET-MAD": {"AlF2* + CH3CH(CH2)CH3*": 3, "Al(CH3CH(CH2)CH3)F* + F*": 2}, "adsorption_energy_eV": {"reaction": "Al(CH3CH(CH2)CH3)F2(g) → Al(CH3CH(CH2)CH3)F2*", "rev-vdW-DF2": -2.64, "r²SCAN+rVV10": -3.0, "optB88-vdW": -2.75, "RPBE": -1.75, "range": "1.25 eV, 49% of their mean size (0.36 eV without RPBE)", "signs": "agree"}, "formation_energy_eV": {"reaction": "Al(solid) + 4 CH4(g) + 2 HF(g) → Al(CH3CH(CH2)CH3)F2* + 4.5 H2(g)", "rev-vdW-DF2": -2.76, "r²SCAN+rVV10": -2.84, "optB88-vdW": -3.17, "RPBE": -1.14, "range": "2.03 eV, 82% of their mean size (0.41 eV without RPBE)", "signs": "agree"}, "desorption": {"about": "Whole, by detailed balance with an ideal gas, assuming that every collision sticks with no barrier, on 15 sites a nm². It may react sooner. The adsorbate's atoms vibrate harmonically on a rigid slab, with imaginary modes and those under 50 cm⁻¹ raised to that, which understates the entropy of what is loosely bound.", "°C": [200, 300, 400], "rev-vdW-DF2_zero_point_change_on_adsorbing_eV": -0.0, "free_energy_of_adsorption_at_10_Pa_eV": {"rev-vdW-DF2": [-1.24, -0.96, -0.68], "r²SCAN+rVV10": [-1.6, -1.32, -1.04], "optB88-vdW": [-1.36, -1.07, -0.79], "RPBE": [-0.35, -0.07, 0.21]}, "log10_rate_constant_per_s": {"rev-vdW-DF2": [-9.3, -4.6, -1.3], "r²SCAN+rVV10": [-13.2, -7.8, -4.0], "optB88-vdW": [-10.6, -5.6, -2.1], "RPBE": [0.1, 3.2, 5.4], "range": [13.3, 11.0, 9.4], "range_without_RPBE": [3.9, 3.2, 2.7]}}, "in_rev-vdW-DF2": {"bonded": "Al to 4 Al; F to 1 Al (×2)", "bonds_to_the_slab_Å": {"Al1–Al(s)": [2.82, 2.84, 3.09, 3.1], "F15–Al(s)": [1.84], "F16–Al(s)": [1.83]}, "own_bonds_Å": {"Al1–C2": 1.97, "C2–C5": 1.54, "C5–C7": 1.53, "C5–C11": 1.53, "Al1–F15": 1.89, "Al1–F16": 1.89}, "bader_charge_e": -1.06, "bader_charges_e": {"Al1": 1.57, "C2": -0.67, "C5": 0.09, "C7": 0.02, "C11": 0.02, "F15": -0.96, "F16": -0.96}, "work_function_eV": {"clean": 4.22, "with_it": 4.16}, "largest_move_of_a_slab_atom_Å": 0.12, "wavenumbers_cm-1": "36 52 63 69 99 121 139 164 179 242 254 271 344 361 374 379 395 409 488 609 655 790 896 941 947 994 1003 1158 1164 1181 1294 1316 1347 1362 1388 1426 1435 1443 1451 2875 2898 2900 2909 2941 2969 2974 2997 3000", "poses_and_their_eV_above_it_on_the_structures_mesh": [["Al to 4 Al; F to 1 Al (×2)", 0.0], ["Al to 3 Al; F to 1 Al (×2)", 0.04]], "structure_Å": "Al1 0.00 0.00 2.14; C2 0.15 0.27 4.09; H3 -0.17 -0.68 4.55; H4 -0.61 1.02 4.37; C5 1.53 0.68 4.63; H6 1.46 0.74 5.74; C7 1.94 2.07 4.13; H8 2.05 2.07 3.03; H9 2.90 2.39 4.56; H10 1.18 2.83 4.38; C11 2.60 -0.36 4.29; H12 3.57 -0.09 4.73; H13 2.74 -0.42 3.19; H14 2.32 -1.36 4.65; F15 -1.80 -0.43 1.80; F16 0.31 -1.83 1.80; Al(s) 0.31 -2.23 0.01; Al(s) -0.43 1.82 0.03; Al(s) 1.85 0.29 0.01; Al(s) -2.16 -0.58 0.01"}, "run_times": ["a search for a fragment's poses with the learned potential PET-MAD (100 atoms): 643 s on 16 vCPUs (AMD EPYC).", "relaxations with a learned potential, and not DFT (100 atoms): 25 s on one shared H100.", "rev-vdW-DF2 relaxation of a slab, 6 runs (84 to 100 atoms): 53 to 379 s each on 16 vCPUs (AMD EPYC, Intel Xeon).", "rev-vdW-DF2 single point on a slab, with a search for lower electronic states, 4 runs (84 to 100 atoms): 37 to 318 s each on 16 vCPUs (AMD EPYC, Intel Xeon).", "r²SCAN+rVV10 single point on a slab, with a search for lower electronic states, 2 runs (84 to 100 atoms): 130 to 306 s each on 16 vCPUs (AMD EPYC, Intel Xeon).", "optB88-vdW single point on a slab, with a search for lower electronic states, 2 runs (84 to 100 atoms): 39 to 73 s each on 16 vCPUs (AMD EPYC, Intel Xeon).", "RPBE single point on a slab, with a search for lower electronic states, 2 runs (84 to 100 atoms): 40 to 44 s each on 16 vCPUs (AMD EPYC, Intel Xeon).", "rev-vdW-DF2 force constants of an adsorbate by finite differences in the DFT code, 3 runs (100 atoms): 443 to 640 s each on 16 vCPUs (AMD EPYC, Intel Xeon)."]}